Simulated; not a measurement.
{"what": "the Si 2p, Hf 4f and O 1s XPS lines at a defect", "defect": "a vacancy of O", "place": "0.5 Å into the monoclinic HfO₂ from interface 2, monoclinic HfO₂(001) over amorphous SiO₂", "stack": "monoclinic HfO₂(001) on amorphous SiO₂", "series": ["XPS lines: the O vacancy in a stack of monoclinic HfO₂(001) on amorphous SiO₂, by its depth at interface 2, monoclinic HfO₂(001) over amorphous SiO₂"], "model": "The clean cell has 267 atoms and is 11.5 × 11.6 Å in the plane. It repeats 13 Å of monoclinic HfO₂ and 14 Å of amorphous SiO₂, with no vacuum. The periodic stack has 13 Å of monoclinic HfO₂(001), at its own lattice, and 14 Å of amorphous SiO₂, with two abrupt interfaces and no hydrogen. The glass was melted and quenched between the crystal's faces, with springs to keep the crystal whole, on the learned potential NEP89, and then annealed on the learned potential PET-MAD, while a restraint kept the layers from polarising along the normal. This one was chosen from 8 that r²SCAN relaxed, by their energies, gaps, built-in fields and odd coordinations. r²SCAN aged it by keeping whichever of 377 local disturbances lowered it, and relaxed its atoms and its period. It is one model of many possible local structures.", "method": "XPS binding energies by ΔSCF in VASP 6.6.1, with plane waves to 420 eV and PAW potentials, in the screened hybrid HSE06, the meta-GGA r²SCAN and the GGA PBEsol, each self-consistent. A binding energy is the total energy with one core electron taken from one atom, less the ground state's, with the atoms held. The valence electrons relax about the hole. The hole is spherical and has no spin, and the other core electrons are frozen, so there are no multiplets, spin–orbit splittings, satellites or widths. The structures were relaxed beforehand in our DFT code's HSE06. The runs have the one k-point (¼, ¼, ¼). The electron leaves the cell, and the hole's periodic images are removed by this study's own solution of Komsa and Pasquarello's model, with the layers' calculated optical permittivities. That leaves a lone hole at its nearest interface, with the thick layer on each side going on for ever, and with any layer of under 8.5 Å between them as it is. No layer has free carriers. The defect has the lowest form that a search found near its site, from starts that were built by rule or proposed by learned potentials. It's named as it was built, and its bonds show what it became. Only a few of the added and near atoms have a hole. Most near ones were picked for a bond to an added atom or for the largest change of their potential in our DFT code, so they aren't typical. Each charge has the spin that a search for lower electronic states found in our DFT code, and keeps it with the hole. Of the charges that stayed at the defect, those given are up to three that HSE06 has lowest as the Fermi level crosses the gap of monoclinic HfO₂, with the one at its top, and the neutral one of a bare O vacancy. None under −4 was tried, and those over +4 only for some impurities and added protons. The defect's own images are removed by that model too, with static permittivities, and its cell is lined up with the clean stack at the far atoms. The PAW files are Hf_sv_GW, O and Si_GW. VASP's warning from BRMIX comes once, as a charged cell's run starts from neutral atoms' densities, and is harmless there. Where mixing didn't settle, a run went on by direct minimisation, and any error from FEXCP is that first try's.", "known_errors": "Against measurements, this study's HSE06 values (r²SCAN's at metals) were off on average by 0.32 eV (28.4%) in 55 shifts of atoms at interfaces or defects (with the right sign in 50 of the 51 of 0.3 eV or more), 0.33 eV (12.1%) in 16 shifts between layers (with the right sign in 16 of the 16 of 0.3 eV or more) and 0.42 eV (42% of a typical shift of 1 eV) in 38 lines counted from another element's or from a metal's Fermi level. Our marks are 25% with nine right signs in ten for each of the first two groups, and 0.5 eV for the third. By those, the first misses. Without GeO₂'s values, whose miss led us to change Ge's PAW file, the first group was 0.29 eV (26.6%) off, and the first misses. 49 more measured values have no calculated one. A measured peak's assignment to a bonding is itself often inferred, and some were measured on another shell, as Ga's and Ge's 3d. Of the shifts in the first two groups, Si's 36 were 0.20 eV (10.8%) off; O's 12 were 0.50 eV (32.1%) off. As a test of the frozen core, HSE06's shifts between gas molecules were set against all-electron ΔSCF in PySCF: Si 2p was, on average over 5 shifts, 0.26 eV (12%) too large; Hf 4f was, on average over 3 shifts, 0.29 eV (21%) too large; O 1s was, on average over 15 shifts, 0.02 eV (1%) off. In r²SCAN, a cell of twice the area moved six shifts in three clean stacks by up to 0.04 eV (4% of a shift of 1 eV), and a 4 × 4 mesh of k-points by up to 0.01. A shift between two layers includes this model's interface dipole. Its error can only be judged from the band offsets, which have the functional's own error too. In our DFT code's HSE06 its barrier for holes from monoclinic HfO₂ into amorphous SiO₂, as a mean over its interfaces, is 0.44 eV (43%) under the median of 2 laboratories' measurements. Over this study's defects the size checks average 0.02, 0.03 and 0.07 eV at charges 0, ±1 and ±2 (about 9, 3 and 6% of the initial-state changes), though far-reaching forms have none. At ±3 and ±4, where few have one, the correction for the defect's images averages 0.4 eV (25%). No higher charge has one, so those are the least sure. ", "notes": ["With the defect in charge +2, Si187 lies 1.5 Å from its own site in the clean stack.", "In HSE06 the hole on Hf5 in charge −1 moves the unpaired electrons among the defect's atoms, which is counted in its screening, though sudden photoemission need not do that.", "An unpaired electron splits the lines of the atoms that it lies on, and the values are of the mean."], "conventions": "A shift is positive where the binding energy is higher, and counts from a layer's mean line in the clean stack: Si 2p from that of the amorphous SiO₂ and Hf 4f and O 1s from that of the monoclinic HfO₂. A mean line is that of the layer's regular inner atoms, with their mean initial state and the mean screening of up to three of them. A shift's initial-state part is that of the core's Kohn–Sham level in the ground state, and its final-state part is the rest, which comes from how the hole is screened. Each binding energy is calculated as a difference from the same line in a gas, and put on an absolute scale by the measured Si 2p at 107.3 eV in SiH₄ (as given in Ozaki, arXiv:1607.05544, 2016) and O 1s at 539.9 eV in H₂O (as given in Huang, J. Chem. Theory Comput., 20, 7990, 2024). A shift uses no measured value. The valence edge of monoclinic HfO₂ is its bulk's, at the layer's middle in the clean stack, in each functional's own bands, and a crystal's includes spin–orbit coupling. Its distance from this cell's last filled level is our DFT code's, with r²SCAN's for PBEsol. A measurement from the Fermi level is higher by that level's height over the edge. An IAO charge is an atom's charge in our DFT code's intrinsic atomic orbitals, in HSE06, without the hole. Atoms keep their numbers in the clean stack. A depth counts from the plane that divides two layers, which an interface's own atoms can lie on either side of. Interface 1 is monoclinic HfO₂(001) under amorphous SiO₂. Interface 2 is monoclinic HfO₂(001) over amorphous SiO₂. Added atoms follow the last. A change is an atom's binding energy with the defect, less its own in the clean stack. Places in Å count from the defect's centre, with z across the layers. A size check is what a cell of twice the area, relaxed again, would add to a line's initial-state part, going by the potential at that atom in our DFT code's HSE06. The values don't include it.", "mean_lines_of_the_clean_stack": [{"line": "Hf 4f", "layer": "monoclinic HfO₂", "inner_atoms": 30, "of_which_a_hole_counts_in_the_mean": 3, "shift_eV": "the zero", "Hf 4f binding energy from the valence edge of monoclinic HfO₂, less that of gaseous HfF₄ from the vacuum, eV": {"HSE06": -11.63, "r²SCAN": -10.85, "PBEsol": -10.58}, "standard_deviation_of_their_initial_state_shifts_in_PBEsol_eV": 0.09, "slope_of_the_layer's_initial_state_shifts_along_z_in_PBEsol_eV_per_nm": 0.04, "part of the line that is screening by the other layers, in the continuum model, eV": 0.05}, {"line": "O 1s", "layer": "monoclinic HfO₂", "inner_atoms": 50, "of_which_a_hole_counts_in_the_mean": 3, "shift_eV": "the zero", "O 1s binding energy from the valence edge of monoclinic HfO₂, eV": {"HSE06": 527.41, "r²SCAN": 528.12, "PBEsol": 528.53}, "standard_deviation_of_their_initial_state_shifts_in_PBEsol_eV": 0.21, "slope_of_the_layer's_initial_state_shifts_along_z_in_PBEsol_eV_per_nm": 0.04, "part of the line that is screening by the other layers, in the continuum model, eV": 0.05}, {"line": "Si 2p", "layer": "amorphous SiO₂", "inner_atoms": 20, "of_which_a_hole_counts_in_the_mean": 3, "shift_eV": "the zero", "Si 2p binding energy from the valence edge of monoclinic HfO₂, eV": {"HSE06": 100.25, "r²SCAN": 100.96, "PBEsol": 101.05}, "standard_deviation_of_their_initial_state_shifts_in_PBEsol_eV": 0.18, "slope_of_the_layer's_initial_state_shifts_along_z_in_PBEsol_eV_per_nm": 0.07, "part of the line that is screening by the other layers, in the continuum model, eV": -0.1}, {"line": "O 1s", "layer": "amorphous SiO₂", "inner_atoms": 38, "of_which_a_hole_counts_in_the_mean": 3, "shift_eV": {"HSE06": 1.82, "r²SCAN": 1.88, "PBEsol": 1.8}, "O 1s binding energy from the valence edge of monoclinic HfO₂, eV": {"HSE06": 529.23, "r²SCAN": 530.0, "PBEsol": 530.33}, "standard_deviation_of_their_initial_state_shifts_in_PBEsol_eV": 0.17, "slope_of_the_layer's_initial_state_shifts_along_z_in_PBEsol_eV_per_nm": 0.07, "part of the line that is screening by the other layers, in the continuum model, eV": -0.1}], "the_same_atoms_in_the_clean_stack": [{"atom": "Si187", "place": "0.6 Å into the amorphous SiO₂ from interface 2", "bonds_angstrom": {"O243": 1.616, "O216": 1.623, "O239": 1.664, "O212": 1.667}, "iao_charge": 1.75, "Si 2p shift, eV": {"HSE06": -0.12, "r²SCAN": -0.16, "PBEsol": -0.2}, "parts_of_PBEsol's_shift_eV": {"initial_state": 0.31, "final_state": -0.51}}, {"atom": "Hf5", "place": "1.2 Å into the monoclinic HfO₂ from interface 2", "bonds_angstrom": {"O112": 2.035, "O128": 2.038, "O223": 2.115, "O212": 2.121, "O110": 2.138, "O251": 2.201, "O239": 2.482}, "iao_charge": 1.58, "Hf 4f shift, eV": {"HSE06": 0.55, "r²SCAN": 0.52, "PBEsol": 0.48}, "parts_of_PBEsol's_shift_eV": {"initial_state": 0.35, "final_state": 0.13}}, {"atom": "O195", "place": "3.6 Å into the amorphous SiO₂ from interface 2", "bonds_angstrom": {"Si174": 1.64, "Si177": 1.647}, "bond_angles_degrees": [133], "iao_charge": -0.92, "O 1s shift, eV": {"HSE06": 1.86, "r²SCAN": 1.91, "PBEsol": 1.81}, "parts_of_PBEsol's_shift_eV": {"initial_state": 0.31, "final_state": 1.5}}, {"atom": "O234", "place": "0.2 Å into the amorphous SiO₂ from interface 2", "bonds_angstrom": {"Si164": 1.638, "Hf8": 2.19, "Hf3": 2.214}, "bond_angles_degrees": [106, 113, 138], "iao_charge": -0.87, "O 1s shift, eV": {"HSE06": 0.9, "r²SCAN": 0.91, "PBEsol": 0.87}, "parts_of_PBEsol's_shift_eV": {"initial_state": 0.17, "final_state": 0.7}}], "with_the_defect": [{"charge": "+2", "net_spin_moment_mu_B": 0, "Fermi levels at which our DFT code's HSE06 has it lowest of the charges that stayed at the defect, in eV over the valence edge of monoclinic HfO₂ where that layer comes nearest, in a gap of 5.68 eV": [0.0, 3.19], "place": "0.5 Å into the monoclinic HfO₂ from interface 2", "new_bonds_angstrom": {"Si187–O195": 1.83}, "broken_bonds_angstrom": {"Hf3–O243": 3.12, "Hf5–O239": 2.95}, "atoms_with_a_hole": [{"atom": "Si187", "which": "3.2 Å from the defect's centre", "place": "1.8 Å into the amorphous SiO₂ from interface 2", "bonds_angstrom": {"O243": 1.575, "O216": 1.606, "O239": 1.633, "O195": 1.826}, "iao_charge": 1.78, "Si 2p shift, eV": {"HSE06": 1.06, "r²SCAN": 0.99, "PBEsol": 0.88}, "parts_of_PBEsol's_shift_eV": {"initial_state": 1.37, "final_state": -0.49}, "change_eV": {"HSE06": 1.18, "r²SCAN": 1.15, "PBEsol": 1.08}, "parts_of_PBEsol's_change_eV": {"initial_state": 1.06, "final_state": 0.02}, "size_check_eV": 0.06}, {"atom": "Hf5", "which": "2.3 Å from the defect's centre", "place": "1.2 Å into the monoclinic HfO₂ from interface 2", "bonds_angstrom": {"O128": 1.965, "O110": 2.007, "O112": 2.021, "O223": 2.053, "O251": 2.173}, "iao_charge": 1.61, "Hf 4f shift, eV": {"HSE06": 1.34, "r²SCAN": 1.25, "PBEsol": 1.18}, "parts_of_PBEsol's_shift_eV": {"initial_state": 1.06, "final_state": 0.12}, "change_eV": {"HSE06": 0.79, "r²SCAN": 0.74, "PBEsol": 0.7}, "parts_of_PBEsol's_change_eV": {"initial_state": 0.72, "final_state": -0.02}, "size_check_eV": 0.03}, {"atom": "O195", "which": "5.0 Å from the defect's centre", "place": "3.3 Å into the amorphous SiO₂ from interface 2", "bonds_angstrom": {"Si177": 1.824, "Si187": 1.826, "Si174": 1.83}, "bond_angles_degrees": [119, 119, 121], "iao_charge": -0.83, "O 1s shift, eV": {"HSE06": 4.46, "r²SCAN": 4.46, "PBEsol": 4.23}, "parts_of_PBEsol's_shift_eV": {"initial_state": 3.31, "final_state": 0.92}, "change_eV": {"HSE06": 2.6, "r²SCAN": 2.55, "PBEsol": 2.41}, "parts_of_PBEsol's_change_eV": {"initial_state": 3.0, "final_state": -0.59}, "size_check_eV": 0.12}, {"atom": "O234", "which": "2.1 Å from the defect's centre", "place": "0.1 Å into the amorphous SiO₂ from interface 2", "bonds_angstrom": {"Si164": 1.657, "Hf8": 2.182, "Hf3": 2.26}, "bond_angles_degrees": [104, 119, 133], "iao_charge": -0.88, "O 1s shift, eV": {"HSE06": 1.9, "r²SCAN": 1.89, "PBEsol": 1.75}, "parts_of_PBEsol's_shift_eV": {"initial_state": 1.12, "final_state": 0.63}, "change_eV": {"HSE06": 1.0, "r²SCAN": 0.98, "PBEsol": 0.88}, "parts_of_PBEsol's_change_eV": {"initial_state": 0.94, "final_state": -0.06}, "size_check_eV": 0.06}], "near_atoms_angstrom": {"O234": [1.9, -0.57, -0.65], "Hf5": [-2.15, -0.09, 0.71], "Hf8": [2.14, 0.93, 0.92], "O95": [0.69, 0.46, 2.53], "O128": [-1.49, -1.88, 1.16], "O134": [0.96, 1.35, -2.15], "Si164": [1.69, -0.07, -2.21], "O251": [-2.23, 1.69, -0.54], "O126": [0.89, 2.51, 1.19], "O239": [-1.89, -1.29, -1.97], "O243": [-0.07, -2.87, -1.0], "O112": [-1.88, 1.45, 1.98], "Si187": [-0.51, -2.11, -2.3], "O216": [0.63, -1.14, -2.88], "O113": [2.8, -0.82, 1.88], "O107": [1.05, -2.81, 1.95], "Hf3": [2.75, -2.45, 0.27], "O195": [-0.99, -3.06, -3.78]}, "PBEsol's initial-state changes of the near atoms' lines, with no hole, eV": {"O234 1s": 0.94, "Hf5 4f": 0.72, "Hf8 4f": 0.26, "O95 1s": 0.5, "O128 1s": 0.73, "O134 1s": 0.62, "Si164 2p": 0.76, "O251 1s": 0.58, "O126 1s": 0.47, "O239 1s": 0.46, "O243 1s": 0.12, "O112 1s": 0.5, "Si187 2p": 1.06, "O216 1s": 1.02, "O113 1s": 0.42, "O107 1s": 0.73, "Hf3 4f": 0.5}}, {"charge": "0", "net_spin_moment_mu_B": 0, "Fermi levels at which our DFT code's HSE06 has it lowest of the charges that stayed at the defect, in eV over the valence edge of monoclinic HfO₂ where that layer comes nearest, in a gap of 5.68 eV": [3.35, 5.18], "place": "0.5 Å into the monoclinic HfO₂ from interface 2", "broken_bonds_angstrom": {"Hf5–O239": 3.03}, "atoms_with_a_hole": [{"atom": "Si187", "which": "1.7 Å from the defect's centre", "place": "0.6 Å into the amorphous SiO₂ from interface 2", "bonds_angstrom": {"O216": 1.668, "O243": 1.677, "O239": 1.696, "Hf5": 2.792}, "iao_charge": 1.09, "Si 2p shift, eV": {"HSE06": -1.95, "r²SCAN": -2.03, "PBEsol": -1.88}, "parts_of_PBEsol's_shift_eV": {"initial_state": -0.81, "final_state": -1.07}, "change_eV": {"HSE06": -1.83, "r²SCAN": -1.87, "PBEsol": -1.68}, "parts_of_PBEsol's_change_eV": {"initial_state": -1.12, "final_state": -0.56}, "size_check_eV": -0.02}, {"atom": "Hf5", "which": "2.1 Å from the defect's centre", "place": "1.2 Å into the monoclinic HfO₂ from interface 2", "bonds_angstrom": {"O112": 2.037, "O128": 2.047, "O223": 2.066, "O110": 2.142, "O251": 2.167, "Si187": 2.792}, "iao_charge": 1.4, "Hf 4f shift, eV": {"HSE06": 0.1, "r²SCAN": 0.08, "PBEsol": 0.12}, "parts_of_PBEsol's_shift_eV": {"initial_state": 0.21, "final_state": -0.09}, "change_eV": {"HSE06": -0.45, "r²SCAN": -0.44, "PBEsol": -0.35}, "parts_of_PBEsol's_change_eV": {"initial_state": -0.14, "final_state": -0.21}, "size_check_eV": 0.0}, {"atom": "O195", "which": "5.4 Å from the defect's centre", "place": "3.6 Å into the amorphous SiO₂ from interface 2", "bonds_angstrom": {"Si174": 1.628, "Si177": 1.637}, "bond_angles_degrees": [134], "iao_charge": -0.91, "O 1s shift, eV": {"HSE06": 1.6, "r²SCAN": 1.66, "PBEsol": 1.58}, "parts_of_PBEsol's_shift_eV": {"initial_state": 0.07, "final_state": 1.51}, "change_eV": {"HSE06": -0.26, "r²SCAN": -0.25, "PBEsol": -0.23}, "parts_of_PBEsol's_change_eV": {"initial_state": -0.24, "final_state": 0.01}, "size_check_eV": -0.04}, {"atom": "O234", "which": "2.4 Å from the defect's centre", "place": "0.1 Å into the amorphous SiO₂ from interface 2", "bonds_angstrom": {"Si164": 1.651, "Hf8": 2.106, "Hf3": 2.268}, "bond_angles_degrees": [109, 119, 132], "iao_charge": -0.86, "O 1s shift, eV": {"HSE06": 0.93, "r²SCAN": 0.93, "PBEsol": 0.88}, "parts_of_PBEsol's_shift_eV": {"initial_state": 0.29, "final_state": 0.59}, "change_eV": {"HSE06": 0.03, "r²SCAN": 0.02, "PBEsol": 0.0}, "parts_of_PBEsol's_change_eV": {"initial_state": 0.11, "final_state": -0.11}, "size_check_eV": 0.0}], "near_atoms_angstrom": {"Si187": [-0.29, -1.21, -1.16], "Hf5": [-2.01, -0.04, 0.71], "O234": [2.26, -0.36, -0.65], "Hf8": [2.15, 1.01, 0.94], "O243": [0.5, -2.48, -0.4], "O216": [0.64, -0.87, -2.5], "O95": [0.71, 0.52, 2.59], "O128": [-1.58, -1.96, 1.27], "Si164": [1.86, 0.14, -2.17], "O251": [-2.22, 1.78, -0.46], "O134": [1.26, 1.63, -2.11], "O126": [0.88, 2.6, 1.2], "O239": [-1.78, -1.69, -1.83], "O112": [-1.87, 1.51, 2.03], "O113": [2.75, -0.8, 1.9], "Hf3": [2.71, -2.43, 0.18], "O223": [-3.66, -0.54, -0.43], "O195": [-1.19, -3.28, -4.15]}, "PBEsol's initial-state changes of the near atoms' lines, with no hole, eV": {"Si187 2p": -1.12, "Hf5 4f": -0.14, "O234 1s": 0.11, "Hf8 4f": -0.07, "O243 1s": -0.31, "O216 1s": -0.45, "O95 1s": 0.13, "O128 1s": -0.01, "Si164 2p": -0.22, "O251 1s": 0.13, "O134 1s": -0.08, "O126 1s": 0.11, "O239 1s": -1.0, "O112 1s": 0.05, "O113 1s": -0.02, "Hf3 4f": 0.11, "O223 1s": -0.02}}, {"charge": "−1", "net_spin_moment_mu_B": 1, "hirshfeld_spins_in_dft's_HSE06": {"Hf5": 0.42, "Hf8": 0.24}, "Fermi levels at which our DFT code's HSE06 has it lowest of the charges that stayed at the defect, in eV over the valence edge of monoclinic HfO₂ where that layer comes nearest, in a gap of 5.68 eV": [5.2, 5.68], "place": "0.5 Å into the monoclinic HfO₂ from interface 2", "broken_bonds_angstrom": {"Hf5–O239": 3.28}, "atoms_with_a_hole": [{"atom": "Si187", "which": "1.8 Å from the defect's centre", "place": "0.7 Å into the amorphous SiO₂ from interface 2", "bonds_angstrom": {"O216": 1.68, "O243": 1.697, "O239": 1.7, "Hf5": 2.749}, "iao_charge": 1.08, "Si 2p shift, eV": {"HSE06": -2.61, "r²SCAN": -2.68, "PBEsol": -2.49}, "parts_of_PBEsol's_shift_eV": {"initial_state": -1.4, "final_state": -1.09}, "change_eV": {"HSE06": -2.49, "r²SCAN": -2.51, "PBEsol": -2.28}, "parts_of_PBEsol's_change_eV": {"initial_state": -1.71, "final_state": -0.57}, "size_check_eV": 0.03}, {"atom": "Hf5", "which": "2.0 Å from the defect's centre", "place": "1.2 Å into the monoclinic HfO₂ from interface 2", "bonds_angstrom": {"O128": 2.046, "O112": 2.088, "O223": 2.141, "O251": 2.185, "O110": 2.23, "Si187": 2.749}, "iao_charge": 1.17, "Hf 4f shift, eV": {"HSE06": -1.56, "r²SCAN": -1.46, "PBEsol": -1.19}, "parts_of_PBEsol's_shift_eV": {"initial_state": -0.69, "final_state": -0.5}, "change_eV": {"HSE06": -2.11, "r²SCAN": -1.98, "PBEsol": -1.67}, "parts_of_PBEsol's_change_eV": {"initial_state": -1.03, "final_state": -0.64}, "size_check_eV": 0.03}, {"atom": "O195", "which": "5.5 Å from the defect's centre", "place": "3.7 Å into the amorphous SiO₂ from interface 2", "bonds_angstrom": {"Si174": 1.618, "Si177": 1.636}, "bond_angles_degrees": [135], "iao_charge": -0.91, "O 1s shift, eV": {"HSE06": 1.29, "r²SCAN": 1.35, "PBEsol": 1.29}, "parts_of_PBEsol's_shift_eV": {"initial_state": -0.23, "final_state": 1.52}, "change_eV": {"HSE06": -0.57, "r²SCAN": -0.56, "PBEsol": -0.52}, "parts_of_PBEsol's_change_eV": {"initial_state": -0.54, "final_state": 0.02}, "size_check_eV": -0.04}, {"atom": "O234", "which": "2.4 Å from the defect's centre", "place": "0.2 Å into the amorphous SiO₂ from interface 2", "bonds_angstrom": {"Si164": 1.642, "Hf8": 2.145, "Hf3": 2.195}, "bond_angles_degrees": [108, 117, 133], "iao_charge": -0.85, "O 1s shift, eV": {"HSE06": 0.41, "r²SCAN": 0.44, "PBEsol": 0.43}, "parts_of_PBEsol's_shift_eV": {"initial_state": -0.15, "final_state": 0.58}, "change_eV": {"HSE06": -0.49, "r²SCAN": -0.47, "PBEsol": -0.44}, "parts_of_PBEsol's_change_eV": {"initial_state": -0.32, "final_state": -0.12}, "size_check_eV": -0.01}], "near_atoms_angstrom": {"Si187": [-0.37, -1.29, -1.23], "Hf5": [-1.84, -0.03, 0.72], "Hf8": [2.0, 0.95, 0.93], "O234": [2.3, -0.42, -0.7], "O243": [0.49, -2.51, -0.42], "O216": [0.63, -0.93, -2.54], "O128": [-1.55, -1.97, 1.29], "Si164": [1.84, 0.09, -2.19], "O251": [-2.22, 1.79, -0.43], "O134": [1.21, 1.57, -2.15], "O95": [0.83, 0.62, 2.79], "O126": [0.87, 2.64, 1.27], "O112": [-1.83, 1.55, 2.08], "O239": [-1.77, -1.89, -1.99], "O113": [2.72, -0.82, 1.88], "O223": [-3.55, -0.62, -0.43], "Hf3": [2.74, -2.4, 0.14], "O195": [-1.14, -3.34, -4.19]}, "PBEsol's initial-state changes of the near atoms' lines, with no hole, eV": {"Si187 2p": -1.71, "Hf5 4f": -1.03, "Hf8 4f": -0.5, "O234 1s": -0.32, "O243 1s": -0.75, "O216 1s": -0.92, "O128 1s": -0.33, "Si164 2p": -0.58, "O251 1s": -0.29, "O134 1s": -0.39, "O95 1s": -0.21, "O126 1s": -0.23, "O112 1s": -0.34, "O239 1s": -1.75, "O113 1s": -0.26, "O223 1s": -0.63, "Hf3 4f": -0.18}}], "agreement_of_the_functionals_on_the_changes": {"margin": 0.1, "all methods": {"on_each_atom's_sign": {"agree": 11, "disagree": 0, "too_close_to_tell": 1}, "on_each_pair's_order": {"agree": 63, "disagree": 0, "too_close_to_tell": 3}}, "r²SCAN against HSE06": {"on_each_atom's_sign": {"agree": 11, "disagree": 0, "too_close_to_tell": 1}, "on_each_pair's_order": {"agree": 64, "disagree": 0, "too_close_to_tell": 2}, "mean_difference": -0.00333, "mean_absolute_difference_as_percent_of_the_mean_size": 2.9, "mean_absolute_difference_in_changes_between_atoms_as_percent_of_their_mean_size": 2.9}, "PBEsol against HSE06": {"on_each_atom's_sign": {"agree": 11, "disagree": 0, "too_close_to_tell": 1}, "on_each_pair's_order": {"agree": 63, "disagree": 0, "too_close_to_tell": 3}, "mean_difference": 0.0417, "mean_absolute_difference_as_percent_of_the_mean_size": 11.3, "mean_absolute_difference_in_changes_between_atoms_as_percent_of_their_mean_size": 11.3}}, "median minutes for one hole on 32 CPUs, with each functional starting from the last one's orbitals": {"PBEsol": 8.2, "r²SCAN": 8.7, "HSE06": 41.9}, "run_times": ["single points of the ground state in VASP, in PBEsol, then r²SCAN, then HSE06, 4 runs (266 to 267 atoms): 4,976 to 9,606 s each on 32 vCPUs (AMD EPYC).", "single points with a core hole in VASP, in PBEsol, then r²SCAN, then HSE06, 28 runs (266 to 267 atoms): 2,278 to 8,514 s each on 32 vCPUs (AMD EPYC, Intel Xeon).", "single points with a core hole in VASP, in PBEsol, then r²SCAN, 3 runs (266 atoms): 1,435 to 1,944 s each on 32 vCPUs (AMD EPYC)."]}